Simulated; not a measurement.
{"formula": "CuNbO3", "space_group": "P2_1/c", "property": "electric field gradients and quadrupole couplings", "method": {"name": "r²SCAN", "program": "dft", "known_error": "In our tests on 74 crystals, 83 quadrupole couplings of various elements lay typically 10% from the measured ones, and within 25% four times in five, though small ones can be far off."}, "notes": ["The gradients are for atoms at rest. Vzz is the tensor's principal value of largest size. A coupling is the size of eQVzz/h, for the isotope's tabulated quadrupole moment Q (Stone, IAEA, INDC(NDS)-0833, 2021). A site's number counts its element's sites in the structure's order.", "The remaining notes are on the crystal's structure and ground state.", "A real form can lie above another if it is made at high pressure or temperature. DFT can also misrank two forms, as r²SCAN puts rutile above anatase, and hcp Co above bcc.", "r²SCAN binds monovalent Cu in oxides too weakly against divalent Cu and the metal, by about 0.1 eV for each Cu atom in our test against measurement. So it makes Cu₂O unstable against CuO and Cu, though the real one is stable.", "r²SCAN puts Cu's and Ag's filled d levels too high, so such a compound's gap is typically 0.8 to 1.5 eV too narrow, and can close."], "caution": "Some of these results are doubtful; see the notes after them.", "structure": {"cell": {"a": 5.65, "b": 5.115, "c": 7.685, "beta": 95.35}, "sites": [["Cu", "4e", 0.2403, 0.2303, 0.0025], ["Nb", "4e", 0.2584, 0.7321, 0.2815], ["O", "4e", 0.0527, 0.0646, 0.8079], ["O", "4e", 0.247, 0.6215, 0.0056], ["O", "4e", 0.437, 0.0549, 0.1917]], "relaxed_in": "r²SCAN", "starting_structure": "a measured one from the Crystallography Open Database"}, "values": {"sites": {"Cu": {"Vzz_1e21_V_per_m2": 6.5, "asymmetry": 0.13, "Vzz_axis": "at 88° to its shortest bond (to O)", "isotope": "63Cu", "quadrupole_coupling_size_MHz": 34.6, "highest_NQR_line_MHz": 17.4}, "Nb": {"Vzz_1e21_V_per_m2": 5.03, "asymmetry": 0.86, "isotope": "93Nb", "quadrupole_coupling_size_MHz": 38.9, "highest_NQR_line_MHz": 6.07}, "O1": {"Vzz_1e21_V_per_m2": -3.18, "asymmetry": 0.7, "isotope": "17O", "quadrupole_coupling_size_MHz": 1.97, "highest_NQR_line_MHz": 0.548}, "O2": {"Vzz_1e21_V_per_m2": -2.48, "asymmetry": 0.94, "isotope": "17O", "quadrupole_coupling_size_MHz": 1.53, "highest_NQR_line_MHz": 0.409}, "O3": {"Vzz_1e21_V_per_m2": -3.2, "asymmetry": 0.44, "isotope": "17O", "quadrupole_coupling_size_MHz": 1.98, "highest_NQR_line_MHz": 0.575}}}, "ground_state": {"method": "r²SCAN", "program": "dft", "energy_above_hull_meV_per_atom": 73, "magnetic_order": "none"}, "notes_on_the_results": {"notes": ["By Löwdin's projections, Cu's d orbitals hold 9.70 electrons, and dxy + dx²−y² − (dxz + dyz)/2 − dz² is −0.11, with z along the axis of Vzz. These counts move charge from anions to cations, so they compare only between sites with like neighbours, and to about 0.03 electron. A positive imbalance makes Vzz more positive, but uneven p orbitals, which aren't counted, often outweigh it.", "Where the asymmetry is near 1, Vzz's sign and axis say little.", "The remaining notes are on the crystal's structure and ground state.", "The crystal's relaxation began in space group Pc with 20 atoms in the primitive cell, and ended within 0.03 Å of the higher symmetry of space group P2_1/c.", "Another structure of this formula, a measured one (COD 1530352) in space group C2/m, lies 41 meV per atom below the crystal."]}, "run_times": {"this_property": ["r²SCAN single point with electric field gradients (20 atoms, 168 k-points): 9 s on 16 vCPUs (AMD EPYC).", "r²SCAN single point (20 atoms, 168 k-points): 7 s on 16 vCPUs (AMD EPYC).", "Together these used 4.3 vCPU-minutes."]}}